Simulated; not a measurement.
{"material": "Ag(111) on ZrSi₂(111) (C49 structure)", "family": "metal films on silicides and a germanide", "design": {"metal": "Ag(111)", "substrate": "ZrSi2(111)"}, "interface": "Ag(111) on ZrSi₂(111) (C49 structure)", "metal_structure": "fcc", "model": "A clean film on a clean face, at 0 K. It is strained to a common cell with at least six of its atoms to a layer, and never to a smaller one or a multiple of that, even where the two lattices match, so it usually meets the face at many different sites. The work of adhesion is the work to part them, or twice the metal's surface energy if that is less. The contact angle follows from it by the Young–Dupré equation.", "method": "r²SCAN+rVV10 with PAW at 450 eV, in the DFT code. The learned potential PET-MAD searched for the face's reconstruction and the film's placing, and DFT relaxed the lowest that it found, with the ceramic's lower half held and the film's outer layers rigid. There is no dipole correction. Each material's crystal and surface energy, and an insulator's band edges, were calculated once beforehand, and aren't among this design's timed runs.", "check_against_measurements": {"summary": "No measurement of wetting was found for these crystals, so the values are unchecked. On insulating oxides and halides, the same method's changes were 0.73 J/m² off, against 0.84 for predicting none.", "properties": {}}, "work_of_adhesion_J_per_m2": 1.82, "work_to_part_J_per_m2": 1.82, "work_to_part_before_sides_relax_J_per_m2": 1.99, "work_to_part_by_PET_MAD_J_per_m2": 1.46, "given_back_as_sides_relax_J_per_m2": {"film": 0.05, "ceramic": 0.13}, "contact_angle_degrees": 62, "metal_surface_energy_J_per_m2": 1.24, "ceramic_surface_energy_mean_of_both_faces_J_per_m2": 1.85, "first_layer_above_highest_ceramic_atom_angstrom": 1.9, "first_layer_to_nearest_ceramic_atom": {"Ag–Si": {"least_angstrom": 2.52, "mean_angstrom": 2.62, "film_atoms": 16, "film_atoms_near_the_least": 16, "near_means_within_angstrom": 0.35}, "Ag–Zr": {"least_angstrom": 3.02, "mean_angstrom": 3.41, "film_atoms": 16, "film_atoms_near_the_least": 8, "near_means_within_angstrom": 0.35}}, "in_the_top_angstrom_of_a_cell_of_the_bare_face": "3 Si and 1 Zr", "area_angstrom2": 117.1, "film_principal_strains": [0.0265, -0.0083], "angle_as_laid_between_film_shortest_in_plane_bond_and_face_shortest_repeat_degrees": 18.8, "k_mesh": [3, 2, 1], "crystals": ["ZrSi₂ is indexed in Cmcm, with a = 3.685 Å, b = 14.809 Å, c = 3.661 Å, as DFT relaxed it. It started from the Crystallography Open Database's entry 1532424, which PET-MAD relaxed first."], "structure_relaxed_by_PET_MAD": {"cell_angstrom": [[-8.52, -5.117, 0.0], [5.851, -10.234, 0.0], [0.0, 0.0, 29.443]], "elements": ["Si", "Si", "Si", "Zr", "Zr", "Zr", "Zr", "Zr", "Zr", "Si", "Si", "Si", "Si", "Si", "Si", "Si", "Si", "Si", "Si", "Si", "Si", "Zr", "Zr", "Zr", "Zr", "Zr", "Zr", "Si", "Si", "Si", "Si", "Si", "Si", "Si", "Si", "Si", "Si", "Si", "Si", "Zr", "Zr", "Zr", "Zr", "Zr", "Zr", "Si", "Si", "Si", "Si", "Si", "Si", "Si", "Si", "Si", "Si", "Si", "Si", "Zr", "Zr", "Zr", "Zr", "Zr", "Zr", "Si", "Si", "Si", "Si", "Si", "Si", "Si", "Si", "Si", "Ag", "Ag", "Ag", "Ag", "Ag", "Ag", "Ag", "Ag", "Ag", "Ag", "Ag", "Ag", "Ag", "Ag", "Ag", "Ag", "Ag", "Ag", "Ag", "Ag", "Ag", "Ag", "Ag", "Ag", "Ag", "Ag", "Ag", "Ag", "Ag", "Ag", "Ag", "Ag", "Ag", "Ag", "Ag", "Ag", "Ag", "Ag", "Ag", "Ag", "Ag", "Ag", "Ag", "Ag", "Ag", "Ag", "Ag", "Ag", "Ag", "Ag", "Ag", "Ag", "Ag", "Ag", "Ag", "Ag", "Ag", "Ag", "Ag", "Ag", "Ag", "Ag", "Ag", "Ag"], "positions_angstrom": [[-1.067, -5.688, 5.5], [-0.177, -0.57, 5.5], [-1.956, -10.805, 5.5], [-2.354, -8.146, 5.911], [-1.464, -3.029, 5.911], [-3.244, -13.263, 5.911], [1.462, -4.892, 6.624], [-6.168, -4.892, 6.624], [0.572, -10.009, 6.624], [1.174, -2.22, 6.432], [-0.605, -12.455, 6.432], [0.284, -7.338, 6.432], [-4.032, -6.521, 7.407], [2.708, -11.639, 7.407], [3.598, -6.521, 7.407], [-4.505, -9.086, 7.355], [-3.615, -3.969, 7.355], [3.125, -9.086, 7.355], [-0.222, -3.225, 8.207], [-2.002, -13.459, 8.207], [-1.112, -8.342, 8.207], [-1.493, -5.656, 8.326], [-0.603, -0.539, 8.326], [-2.383, -10.773, 8.326], [-6.134, -7.456, 9.08], [0.607, -12.574, 9.08], [1.496, -7.456, 9.08], [1.238, -4.783, 9.236], [-6.392, -4.783, 9.236], [0.348, -9.9, 9.236], [-4.033, -9.137, 9.956], [-3.144, -4.02, 9.956], [3.597, -9.137, 9.956], [-3.597, -6.577, 9.958], [3.144, -11.694, 9.958], [-4.486, -11.694, 9.958], [-7.949, -5.816, 10.754], [-1.205, -10.926, 10.775], [-0.313, -5.82, 10.756], [-1.506, -8.249, 10.922], [-0.613, -3.14, 10.9], [-2.378, -13.367, 10.916], [2.395, -4.976, 11.679], [-5.233, -4.958, 11.688], [1.516, -10.082, 11.688], [-6.475, -7.402, 11.781], [0.27, -12.5, 11.802], [1.146, -7.405, 11.803], [-3.188, -6.644, 12.517], [-2.238, -1.534, 12.445], [-4.052, -11.782, 12.471], [-3.606, -9.174, 12.46], [-2.731, -4.062, 12.488], [4.047, -9.185, 12.436], [0.589, -3.266, 13.464], [-1.13, -13.521, 13.531], [-0.356, -8.368, 13.519], [0.29, -0.592, 13.405], [-1.528, -10.849, 13.452], [-0.64, -5.72, 13.417], [-5.278, -7.588, 14.151], [1.563, -12.606, 14.139], [2.414, -7.539, 14.148], [1.76, -4.887, 14.719], [-5.599, -4.874, 14.612], [0.882, -9.945, 14.727], [-2.572, -7.118, 14.823], [-1.447, -2.024, 14.891], [-3.403, -12.282, 14.82], [-2.474, -4.269, 14.936], [3.316, -10.11, 14.596], [-4.263, -10.048, 14.686], [-5.289, -11.272, 16.894], [-3.859, -8.529, 16.799], [-3.944, -13.867, 16.729], [-2.433, -11.121, 16.867], [-9.554, -13.723, 16.51], [-8.1, -11.194, 16.679], [-2.418, -16.352, 16.704], [-1.087, -13.779, 16.594], [-8.178, -16.387, 16.823], [-6.767, -13.793, 16.914], [-0.866, -18.86, 16.902], [0.416, -16.331, 16.874], [-6.752, -18.926, 16.912], [-5.341, -16.404, 16.997], [-5.134, -21.327, 17.016], [-3.707, -18.896, 16.997], [-6.777, -12.107, 19.213], [-5.343, -9.558, 19.222], [-5.327, -14.658, 19.241], [-3.905, -12.133, 19.224], [-2.517, -9.526, 19.186], [-9.602, -12.148, 19.18], [-3.843, -17.21, 19.274], [-2.469, -14.672, 19.12], [-1.078, -12.143, 19.177], [-8.22, -14.684, 19.191], [-2.363, -19.831, 19.239], [-1.016, -17.229, 19.215], [0.358, -14.672, 19.227], [-6.761, -17.229, 19.263], [1.858, -17.216, 19.242], [-5.27, -19.752, 19.297], [-8.237, -13.006, 21.59], [-6.838, -10.448, 21.59], [-6.774, -15.565, 21.59], [-5.376, -13.006, 21.59], [-3.977, -10.448, 21.59], [-2.579, -7.889, 21.59], [-5.312, -18.123, 21.59], [-3.913, -15.565, 21.59], [-2.514, -13.006, 21.59], [-1.116, -10.448, 21.59], [-3.849, -20.682, 21.59], [-2.45, -18.123, 21.59], [-1.052, -15.565, 21.59], [0.347, -13.006, 21.59], [0.411, -18.123, 21.59], [1.81, -15.565, 21.59], [-5.397, -11.3, 23.942], [-3.998, -8.742, 23.942], [-3.934, -13.859, 23.942], [-2.536, -11.3, 23.942], [-9.657, -13.859, 23.942], [-8.258, -11.3, 23.942], [-2.472, -16.418, 23.942], [-1.073, -13.859, 23.942], [-8.194, -16.418, 23.942], [-6.796, -13.859, 23.942], [-1.009, -18.976, 23.942], [0.39, -16.418, 23.942], [-6.732, -18.976, 23.942], [-5.333, -16.418, 23.942], [-5.269, -21.535, 23.942], [-3.87, -18.976, 23.942]]}, "structure_relaxed_by_DFT": {"cell_angstrom": [[-8.52, -5.117, 0.0], [5.851, -10.234, 0.0], [0.0, 0.0, 29.443]], "elements": ["Si", "Si", "Si", "Zr", "Zr", "Zr", "Zr", "Zr", "Zr", "Si", "Si", "Si", "Si", "Si", "Si", "Si", "Si", "Si", "Si", "Si", "Si", "Zr", "Zr", "Zr", "Zr", "Zr", "Zr", "Si", "Si", "Si", "Si", "Si", "Si", "Si", "Si", "Si", "Si", "Si", "Si", "Zr", "Zr", "Zr", "Zr", "Zr", "Zr", "Si", "Si", "Si", "Si", "Si", "Si", "Si", "Si", "Si", "Si", "Si", "Si", "Zr", "Zr", "Zr", "Zr", "Zr", "Zr", "Si", "Si", "Si", "Si", "Si", "Si", "Si", "Si", "Si", "Ag", "Ag", "Ag", "Ag", "Ag", "Ag", "Ag", "Ag", "Ag", "Ag", "Ag", "Ag", "Ag", "Ag", "Ag", "Ag", "Ag", "Ag", "Ag", "Ag", "Ag", "Ag", "Ag", "Ag", "Ag", "Ag", "Ag", "Ag", "Ag", "Ag", "Ag", "Ag", "Ag", "Ag", "Ag", "Ag", "Ag", "Ag", "Ag", "Ag", "Ag", "Ag", "Ag", "Ag", "Ag", "Ag", "Ag", "Ag", "Ag", "Ag", "Ag", "Ag", "Ag", "Ag", "Ag", "Ag", "Ag", "Ag", "Ag", "Ag", "Ag", "Ag", "Ag", "Ag"], "positions_angstrom": [[-1.067, -5.688, 5.5], [-0.177, -0.57, 5.5], [-1.956, -10.805, 5.5], [-2.354, -8.146, 5.911], [-1.464, -3.029, 5.911], [-3.244, -13.263, 5.911], [1.462, -4.892, 6.624], [-6.168, -4.892, 6.624], [0.572, -10.009, 6.624], [1.174, -2.22, 6.432], [-0.605, -12.455, 6.432], [0.284, -7.338, 6.432], [-4.032, -6.521, 7.407], [2.708, -11.639, 7.407], [3.598, -6.521, 7.407], [-4.505, -9.086, 7.355], [-3.615, -3.969, 7.355], [3.125, -9.086, 7.355], [-0.222, -3.225, 8.207], [-2.002, -13.459, 8.207], [-1.112, -8.342, 8.207], [-1.493, -5.656, 8.326], [-0.603, -0.539, 8.326], [-2.383, -10.773, 8.326], [-6.134, -7.456, 9.08], [0.607, -12.574, 9.08], [1.496, -7.456, 9.08], [1.238, -4.783, 9.236], [-6.392, -4.783, 9.236], [0.348, -9.9, 9.236], [-4.033, -9.137, 9.956], [-3.144, -4.02, 9.956], [3.597, -9.137, 9.956], [-3.597, -6.577, 9.958], [3.144, -11.694, 9.958], [-4.486, -11.694, 9.958], [-7.918, -5.818, 10.75], [-1.182, -10.921, 10.776], [-0.29, -5.816, 10.773], [-1.48, -8.253, 10.896], [-0.598, -3.148, 10.897], [-2.36, -13.369, 10.907], [2.408, -4.967, 11.715], [-5.243, -4.953, 11.712], [1.519, -10.075, 11.683], [-6.482, -7.393, 11.798], [0.241, -12.488, 11.832], [1.201, -7.382, 11.791], [-3.18, -6.636, 12.511], [-2.229, -1.538, 12.429], [-4.02, -11.787, 12.471], [-3.581, -9.165, 12.46], [-2.737, -4.07, 12.482], [4.059, -9.185, 12.416], [0.573, -3.25, 13.452], [-1.164, -13.476, 13.576], [-0.22, -8.349, 13.465], [0.298, -0.582, 13.397], [-1.503, -10.766, 13.474], [-0.66, -5.732, 13.45], [-5.276, -7.635, 14.181], [1.56, -12.587, 14.16], [2.464, -7.559, 14.17], [1.68, -4.894, 14.679], [-5.649, -4.879, 14.6], [0.887, -9.94, 14.748], [-2.385, -7.881, 14.571], [-1.367, -2.033, 14.894], [-3.327, -12.325, 14.795], [-2.432, -4.175, 14.892], [3.288, -10.183, 14.538], [-4.409, -10.178, 14.615], [-5.275, -11.308, 16.904], [-3.859, -8.652, 16.784], [-3.9, -13.899, 16.704], [-2.403, -11.227, 16.862], [-9.522, -13.852, 16.72], [-8.087, -11.3, 16.614], [-2.375, -16.413, 16.716], [-1.033, -13.866, 16.661], [-8.152, -16.47, 16.811], [-6.721, -13.85, 16.902], [-0.86, -18.93, 16.88], [0.475, -16.411, 16.833], [-6.712, -19.022, 16.869], [-5.302, -16.445, 16.949], [-5.078, -21.529, 16.584], [-3.689, -19.015, 16.98], [-6.751, -12.172, 19.155], [-5.292, -9.614, 19.178], [-5.274, -14.737, 19.181], [-3.868, -12.202, 19.171], [-2.466, -9.606, 19.15], [-9.586, -12.172, 19.067], [-3.797, -17.299, 19.198], [-2.43, -14.744, 19.079], [-1.03, -12.216, 19.146], [-8.158, -14.76, 19.174], [-2.309, -19.899, 19.187], [-0.964, -17.293, 19.158], [0.41, -14.749, 19.176], [-6.699, -17.319, 19.187], [1.924, -17.275, 19.128], [-5.229, -19.897, 19.158], [-8.17, -13.08, 21.488], [-6.771, -10.522, 21.488], [-6.707, -15.639, 21.488], [-5.309, -13.08, 21.488], [-3.91, -10.522, 21.488], [-2.512, -7.963, 21.488], [-5.245, -18.198, 21.488], [-3.846, -15.639, 21.488], [-2.447, -13.08, 21.488], [-1.049, -10.522, 21.488], [-3.782, -20.756, 21.488], [-2.383, -18.198, 21.488], [-0.985, -15.639, 21.488], [0.414, -13.08, 21.488], [0.478, -18.198, 21.488], [1.876, -15.639, 21.488], [-5.33, -11.374, 23.841], [-3.932, -8.816, 23.841], [-3.867, -13.933, 23.841], [-2.469, -11.374, 23.841], [-9.59, -13.933, 23.841], [-8.191, -11.374, 23.841], [-2.405, -16.492, 23.841], [-1.006, -13.933, 23.841], [-8.127, -16.492, 23.841], [-6.729, -13.933, 23.841], [-0.942, -19.05, 23.841], [0.456, -16.492, 23.841], [-6.665, -19.05, 23.841], [-5.266, -16.492, 23.841], [-5.202, -21.609, 23.841], [-3.803, -19.05, 23.841]]}, "notes_on_the_results": {"warnings": ["Relaxed from where they part, the two sides would give 1.88 J/m². The work to part is less, since a side lies lower when it's relaxed as it was first made."]}, "run_times": ["search of a film's placings with PET-MAD (136 atoms): 97 s on 16 vCPUs (AMD EPYC).", "r²SCAN+rVV10 relaxation of a slab, 5 runs (64 to 136 atoms): 60 to 1,020 s each on 16 vCPUs (AMD EPYC, Intel Xeon)."]}